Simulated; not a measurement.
{"formula": "ZnCo2O4", "space_group": "Fd-3m", "property": "the gap in a hybrid whose share of exact exchange follows the crystal's screening", "method": {"name": "a dielectric-dependent hybrid, starting from the crystal as relaxed in r²SCAN+U (U = 2.3 eV on Co)", "program": "dft", "run_in": "DD-r²SCANH with spin–orbit coupling", "in_general": "DD-r²SCANH is r²SCAN with a share 1/ε∞ of exact exchange at every range. Elements beyond Ni bring spin–orbit coupling, except beside some lanthanides. Zero-point motion, narrowing wide gaps by up to 1 eV, is omitted. Allowing for both, over 39 solids (Riemelmoser et al., 2026, Nat. Commun. 17, 8323) its mean error was 0.1 eV for gaps under 4.5 eV and 0.4 above. HSE06 rivals it only below 2 eV. The DFT code gives the permittivity and the levels, and our own scripts find the band edges among them.", "caveats": ["If this gap lies between the filled and the empty d levels of Co, a hybrid may overstate it, since in pyrite HSE06 sets such levels over 1 eV farther apart than GW does (Zhang and Jiang, 2021, Front. Chem. 9, 747972).", "This hybrid has no fitted number, but its authors chose r²SCAN as its base by agreement with measured band gaps, and this crystal may have been among those compared."]}, "notes": ["That share is the inverse of the electronic permittivity, which by perturbation theory in r²SCAN is 6.84.", "If this gap lies between the filled and the empty d levels of Co, a hybrid may overstate it, since in pyrite HSE06 sets such levels over 1 eV farther apart than GW does (Zhang and Jiang, 2021, Front. Chem. 9, 747972)."], "structure": {"origin_choice": 2, "cell": {"a": 8.068}, "sites": [["Zn", "8a", 0.125, 0.125, 0.125], ["Co", "16d", 0.5, 0.5, 0.5], ["O", "32e", 0.2638, 0.2638, 0.2638]], "relaxed_in": "r²SCAN+U (U = 2.3 eV on Co)", "starting_structure": "a calculated one from the Materials Project"}, "values": {"band_gap_by_DD-r²SCANH_in_eV": 3.85, "excess_of_the_least_direct_gap_over_the_band_gap_by_DD-r²SCANH_in_eV": 0.02, "electronic_permittivity_by_r²SCAN": 6.84}, "notes_on_the_results": {"notes": ["The DFT code calculated the crystal as relaxed in r²SCAN+U, with no atom moved, in the dielectric-dependent hybrid DD-r²SCANH, which here is r²SCAN with 14.6% exact exchange at every range.", "Band gap in DD-r²SCANH, with spin–orbit coupling: 3.85 eV, indirect, from a point near k = (1, 0.12, 0.13) to a point near k = (0.92, 0, 0). At their nearest, the two edges' k-points lie 0.15 Å⁻¹ apart. The least direct gap is 3.87 eV, at a point near k = (0.92, 0, 0). Without the coupling the band gap is 3.88 eV, and direct. Here k is in the reciprocal axes of the conventional cell.", "With no exact exchange and no spin–orbit coupling, r²SCAN gives this structure a gap of 1.64 eV."]}, "run_times": {"this_calculation": ["r²SCAN single point, 2 runs (14 atoms): 5 s (7×7×7 k-mesh) and 6 s (4×4×4 k-mesh) on 4 vCPUs.", "r²SCAN single point with band energies, 3 runs (14 atoms, 4×4×4 k-mesh): from 3 s (bands at 7 k-points) to 5 s (bands at 34 k-points) on 4 vCPUs (AMD EPYC), summing to 12 s.", "r²SCAN DFPT permittivity and Born charges with their ground state (14 atoms, 5×5×5 k-mesh, further k-points of its own for the field's response): 7 s on 16 vCPUs (AMD EPYC).", "r²SCAN-based global hybrid single point with band energies (14 atoms, 4×4×4 k-mesh, bands at 2 k-points): 38 s on 16 vCPUs (Intel Xeon).", "r²SCAN+SOC single point with band energies (14 atoms, 4×4×4 k-mesh, with a search for the band edges over many further k-points): 7 s on 16 vCPUs (AMD EPYC).", "r²SCAN-based global hybrid+SOC single point with band energies (14 atoms, 4×4×4 k-mesh, bands at 3 k-points): 3.2 min on 16 vCPUs (Intel Xeon).", "Together these used 67 vCPU-minutes."]}}